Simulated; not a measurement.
{"formula": "InTe", "space_group": "P6_3/mmc", "property": "electronic permittivity and Born charges", "method": {"name": "HSE06 perturbation theory, with the ions held, on the structure from r²SCAN+rVV10", "program": "dft", "known_error": "In our tests of HSE06 on 19 crystals without moments, the electronic permittivity was typically 2% from the measured one, and at worst 35% too low."}, "notes": ["The indices and the reflectance, at normal incidence, hold well below the gap and above the vibrations, and the polarisability is by Clausius and Mossotti's relation. A single permittivity is a mean over directions, and the single index and the reflectance follow from the mean electronic permittivity. The principal indices are listed lowest first, and the birefringence is their spread.", "Tensors have x along a and y in the plane of a and b, and a Born tensor is that of the atom at its site's listed position, with a row for each direction of the field.", "The structure's stability wasn't tested in HSE06.", "The values leave out spin–orbit coupling.", "The remaining notes are on the crystal's structure and ground state.", "Without spin–orbit coupling, a narrow gap in r²SCAN+rVV10 of a compound of Sb, Te, Hg or Tl can be too wide as well as too narrow.", "With spin–orbit coupling a gap in r²SCAN+rVV10 is usually too narrow, so it needn't be nearer the real one than the gap without."], "caution": "Some of these results are doubtful; see the notes after them.", "structure": {"cell": {"a": 4.307, "c": 17.887}, "sites": [["In", "4f", "1/3", "2/3", 0.1723], ["Te", "4f", "1/3", "2/3", 0.595]], "relaxed_in": "r²SCAN+rVV10", "starting_structure": "a calculated one from the Alexandria database"}, "values": {"electronic_permittivity": 8.07, "refractive_index": 2.84, "principal_refractive_indices": [2.728, 2.895, 2.895], "birefringence": 0.167, "reflectance_below_the_gap": 0.23, "electronic_polarisability_Å3_per_formula_unit": 12.0, "electronic_permittivity_tensor": [[8.38, 0, 0], [0, 8.38, 0], [0, 0, 7.44]], "born_charges_e": [{"site": "In", "mean": 1.9, "tensor": [[2.32, 0, 0], [0, 2.32, 0], [0, 0, 1.06]]}, {"site": "Te", "mean": -1.9, "tensor": [[-2.32, 0, 0], [0, -2.32, 0], [0, 0, -1.06]]}]}, "ground_state": {"method": "r²SCAN+rVV10", "program": "dft", "energy_above_hull_meV_per_atom": 0, "magnetic_order": "none"}, "notes_on_the_results": {"notes": ["Where the gap without exact exchange is narrow or closed, as it is here, HSE06's electronic permittivity can be far off."]}, "run_times": {"this_property": ["HSE06 single point (8 atoms, 50 k-points): 17 s on 16 vCPUs (AMD EPYC).", "HSE06 DFPT permittivity and Born charges with their ground state (8 atoms, 50 k-points, 784-point k-mesh for the field's response in a reduced basis, 2,904-point k-mesh for the sum of the electric susceptibility, 9-point k-mesh for the exact exchange in that response): 18 min on 32 vCPUs (AMD EPYC).", "Together these used 9.5 vCPU-hours."]}}